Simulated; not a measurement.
{"formula": "CrSbO4", "space_group": "P2_1/c", "property": "magnetic ordering temperature, exchange couplings and magnons", "method": {"name": "r²SCAN+U (U = 1 eV on Cr) fit to collinear orders' energies, with a classical Monte Carlo", "program": "The DFT code and UppASD 6.0.2", "known_error": "On oxides and fluorides with a U it was mostly too low, and came within a quarter of the measured ordering temperature for 7 of 9 in our first test but only 1 of 11 in a second, where it gave 0.1 to 2 times the measured one, and it was far too high for a ferromagnetic iodide."}, "notes": ["The couplings are from the energies of collinear orders, with the relaxed crystal held. 21 runs were made, in cells of up to 24 atoms. The k-meshes have 32 to 64 points.", "The magnons are from linear spin-wave theory without anisotropy.", "The Curie–Weiss temperature is much rougher than an ordering temperature, and can have the wrong sign where couplings compete.", "A coupling's neighbours are the number of such pairs that an atom of its first site has, on average.", "With the same couplings, quantum spins S would have mean-field and Curie–Weiss temperatures (S + 1)/S times as large as these classical ones.", "With a U the couplings and magnons may still be too strong. Classical spins order too low, which can hide that in the temperature.", "The values leave out spin–orbit coupling.", "The remaining notes are on the crystal's structure and ground state.", "In our tests on oxides, the gap in r²SCAN with a U missed measured ones by 0.5 eV on average, and was about as often too wide as too narrow.", "r²SCAN+U can choose the wrong magnetic order, or give one to a crystal that really has none."], "structure": {"cell": {"a": 5.512, "b": 4.615, "c": 5.563, "beta": 112.89}, "sites": [["Cr", "2a", 0, 0, 0], ["Sb", "2d", 0.5, 0, 0.5], ["O", "4e", 0.158, 0.1936, 0.3487], ["O", "4e", 0.3467, 0.6976, 0.6551]], "relaxed_in": "r²SCAN+U (U = 1 eV on Cr)", "starting_structure": "a calculated one from the Alexandria database"}, "values": {"neel_temperature_K": 23, "mean_field_temperature_K": 33, "curie_weiss_temperature_K": -33, "model_keeps_the_order": true, "magnon_bandwidth_meV": 6.3, "fastest_magnon_speed_km_per_s": 2.9, "slowest_magnon_speed_km_per_s": 1.5, "mean_spins_with_what_they_induce_μB": {"Cr": 3.0}, "chief_couplings": [{"pair": "Cr–Cr", "distance_Å": 3.61, "neighbours": 4, "spins": "opposed", "J_meV": -1.8}, {"pair": "Cr–Cr", "distance_Å": 4.61, "neighbours": 2, "spins": "parallel", "J_meV": -0.29}, {"pair": "Cr–Cr", "distance_Å": 5.61, "neighbours": 4, "spins": "parallel", "J_meV": 0.02}, {"pair": "Cr–Cr", "distance_Å": 6.12, "neighbours": 2, "spins": "opposed", "J_meV": -0.66}, {"pair": "Cr–Cr", "distance_Å": 7.23, "neighbours": 2, "spins": "parallel", "J_meV": 0.2}]}, "ground_state": {"method": "r²SCAN+U", "program": "dft", "energy_above_hull_meV_per_atom": 0, "magnetic_order": "antiferromagnetic"}, "notes_on_the_results": {"notes": ["They are fitted to E = −Σ J e·e over pairs of unit vectors, so a positive J favours parallel spins. There are 8 couplings, out to 7.2 Å, which take in those of longer bonds. Of the couplings, 3 are too small to tell from none, and taken as none. The fit has no separate term for 2 bonds within that reach, the shortest at 7.19 Å, so their couplings are either missing or taken in by others. The fit misses the energies by 0.04 meV per spin, where those energies span 8.6 meV per spin.", "All of one atom's couplings add up to: Cr +8.46 meV. In such a sum each counts as positive where it favours this order. In the model, parallel spins lie 8.5 meV per spin above this order, with the structure held.", "In the model this order is stable against every small turn, so no spiral, canting or other order lies lower."]}, "run_times": {"this_property": ["r²SCAN+U single point, 15 runs (spin-polarised): from 14 s (12 atoms, 64 k-points) to 36 s (24 atoms, 32 k-points) on 4 vCPUs (Intel Xeon), summing to 6.0 min.", "r²SCAN+U single point, 6 runs (24 atoms, 32 k-points, spin-polarised): 9 to 17 s each on 16 vCPUs (Intel Xeon), summing to 74 s.", "UppASD, classical Heisenberg Monte Carlo temperature scan with the model's ground state and spin waves (4 spins and 28 couplings per cell, supercells of some thousands of spins): 17 s on 16 vCPUs (Intel Xeon).", "Together these used 48 vCPU-minutes."]}}